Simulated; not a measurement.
{"formula": "ZnFe2O4", "space_group": "Fd-3m", "property": "the optical frequencies, with the atoms that move in each", "method": {"name": "lattice dynamics at Γ, starting from the crystal as relaxed in BLYP", "program": "our DFT code", "run_in": "BLYP", "as_run": ["Our DFT code calculated the vibrations at Γ by perturbation theory in BLYP, for the relaxed crystal, in its magnetic order and averaged over that order's domains."], "in_general": "The harmonic frequencies at the zone centre of the primitive cell are calculated in the ground state's own method and magnetic order, for a metal or an insulator. They leave out the longitudinal shift, anharmonicity and the rest of the zone, so they can't show that a crystal is stable. Against 15 or more crystals' measurements, r²SCAN's and HSE06's highest frequency was typically 2 or 3% off, more if soft. Our DFT code gives the force constants, or VASP the forces on displaced atoms, from which our own scripts take them. The scripts impose the crystal's symmetry and the acoustic sum rule, and find the modes."}, "notes": ["Our DFT code calculated the vibrations at Γ by perturbation theory in BLYP, for the relaxed crystal, in its magnetic order and averaged over that order's domains."], "structure": {"origin_choice": 2, "cell": {"a": 8.582}, "sites": [["Zn", "8a", 0.125, 0.125, 0.125], ["Fe", "16d", 0.5, 0.5, 0.5], ["O", "32e", 0.261, 0.261, 0.261]], "relaxed_in": "BLYP", "starting_structure": "a measured one from the Crystallography Open Database"}, "values": {"lowest_optical_vibration_at_Γ_in_cm⁻¹": 81, "highest_vibration_at_Γ_without_the_longitudinal_shift_in_cm⁻¹": 575}, "notes_on_the_results": {"notes": ["Optical vibrations at Γ in cm⁻¹, each with the element that has the largest share of its kinetic energy: 81 (×3, 99% Fe), 141 (×3, 47% Fe), 158 (×3, 93% Zn), 168 (×2, 100% Fe), 235 (×3, 100% O), 246 (×3, 60% O), 290 (×2, 100% O), 295 (×3, 68% Fe), 298 (×3, 99% O), 338 (×3, 93% O), 353 (94% Fe), 428 (×2, 100% O), 443 (×3, 87% O), 471 (×3, 100% O), 564 (94% O), 575 (100% O). In a polar crystal these are the transverse frequencies.", "Each element's frequency in cm⁻¹, if one of its atoms moved in every primitive cell, all in step, with the other atoms held, as a root mean square over sites and directions: Zn 175, Fe 212 and O 369. The root mean square of all the frequencies at Γ, with the three acoustic ones as zero, is 308 cm⁻¹."]}, "run_times": {"this_calculation": ["Our DFT code, BLYP DFPT Γ-point phonons with their ground state (28 atoms, 108 k-points, spin-polarised): 48 min on 16 vCPUs (AMD EPYC)."]}}